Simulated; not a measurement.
{"formula": "NbFe2", "space_group": "P6_3/mmc", "property": "relaxed structure and ground state", "method": {"name": "MS2", "program": "VASP 6.6.1", "in_general": "The crystal is relaxed with density functional theory in VASP, a plane-wave PAW code, using MS2, a meta-GGA functional, with spin. DFT starts from a learned potential's guess (PET-MAD or PET-OMat) where that lies near the starting structure, and from the starting structure too where the guess goes far. A few collinear magnetic orders are tried wherever a moment survives, and the relaxation keeps the starting symmetry unless such an order lowers it. All this is at 0 K, for perfectly ordered crystals, without zero-point energy, spin–orbit coupling, a Hubbard U or long-range dispersion forces. VASP gives the energies, forces and stresses, and our own optimiser moves the atoms and the cell, with the stress corrected for the finite cutoff. In our tests, runs on one structure settled in states up to 0.17 eV per atom apart, and volumes were up to 8% too small.", "caveats": ["In our tests on magnetic metals, MS2's runs in VASP on one structure settled in states up to 0.17 eV per atom apart."]}, "values": {"volume_Å3_per_atom": 12.94, "density_g_per_cm3": 8.75, "formation_energy_eV_per_atom": -0.104, "band_gap_eV": 0.0, "magnetic_order": "ferromagnetic", "net_spin_moment_μB_per_formula_unit": 2.66, "largest_atomic_spin_moment_μB": 1.72}, "structure": {"cell": {"a": 4.778, "c": 7.852}, "sites": [["Nb", "4f", "1/3", "2/3", 0.0602], ["Fe", "2a", 0, 0, 0], ["Fe", "6h", 0.8332, 0.6664, 0.25]], "relaxed_in": "MS2", "starting_structure": "a calculated one from the Materials Project", "before_relaxation": {"space_group": "P6_3/mmc", "cell": {"a": 4.777, "c": 8.078}, "sites": [["Nb", "4f", "1/3", "2/3", 0.0669], ["Fe", "2a", 0, 0, 0], ["Fe", "6h", 0.8297, 0.6594, 0.25]]}}, "notes_on_the_results": {"notes": ["Relaxed NbFe₂: space group P6_3/mmc, 12 atoms in the primitive cell, 12.94 Å³ per atom, 8.75 g/cm³", "Neighbours: Nb has 12 Fe (6 at 2.80 and 6 at 2.82 Å) and 4 Nb (3 at 2.92 and 1 at 2.98 Å). Fe1 has 6 Fe at 2.40 Å and 6 Nb at 2.80 Å [icosahedron]. Fe2 has 6 Fe (4 at 2.39 and 2 at 2.40 Å) and 6 Nb (2 at 2.80 and 4 at 2.82 Å) [icosahedron].", "Formation energy: −0.104 eV per atom, from bcc Nb (space group Im-3m) and ferromagnetic bcc Fe (space group Im-3m).", "Magnetism: ferromagnetic, with a net moment of 2.66 μB per formula unit (μ₀M = 0.798 T). The moments within atomic spheres, whose radii are about 0.4 of each atom's shortest bond and so grow with it, are Nb −0.32, Fe1 1.02, Fe2 1.72 μB. The opposed moments on Nb are too small to count in the order's name, and over 0.5 μB they would make it ferrimagnetic.", "This is the lowest state found from 15 collinear starts (one more did not converge). On the structure relaxed from parallel spins, rougher runs with fewer k-points give the states these energies in meV per Fe, by the share of pairs that are opposed: parallel, 0; none of Fe2–Fe2 at 2.37 Å and half of Fe1–Fe2 at 2.40 Å, +24; 1/3 of Fe2–Fe2 at 2.37 Å and 1/3 of Fe1–Fe2 at 2.40 Å, +31. With each relaxed and with the full k-points, the best other state lies 22 meV per Fe higher. The list leaves out further states, from +41 up.", "Band gap (MS2): none, so it is a metal. The density of states at the Fermi level, averaged over about 0.1 eV, is 0.89 per eV per atom. Its spin polarisation is 1%, in favour of the minority spin."]}, "run_times": {"this_calculation": ["VASP, MS2 single point, 8 runs (12 atoms, light settings): from 11 min (48 k-points, spin-polarised) to 4.4 h (196 k-points, spin-polarised) on 4 vCPUs, summing to 7.1 h.", "VASP, MS2 single point, 15 runs (spin-polarised): from 13 min (12 atoms, 196 k-points, light settings) to 5.8 h (24 atoms, 96 k-points, light settings) on 16 vCPUs, summing to 32 h.", "The learned potential PET-OMat, finite-difference Hessian to precondition DFT's relaxation, 10 runs: from 7 s to 14 s (both of those: 12 atoms) on 4 vCPUs (AMD EPYC), summing to 1.7 min.", "VASP, MS2 relaxation, 7 runs (12 atoms, spin-polarised): from 56 min (128 k-points, 6 steps) to 5.8 h (144 k-points, 9 steps) on 16 vCPUs, summing to 16 h.", "VASP, MS2 relaxation, 3 runs (spin-polarised): from 87 min (12 atoms, 320 k-points, 4 steps) to 6.0 h (24 atoms, 250 k-points, 8 steps) on 32 vCPUs (AMD EPYC), summing to 9.5 h.", "VASP, MS2 single point, unfinished (24 atoms, 96 k-points, spin-polarised, light settings): 6.0 h on 16 vCPUs (AMD EPYC).", "VASP, MS2 single point, unfinished (12 atoms, 192 k-points, spin-polarised, light settings): 6.0 h on 4 vCPUs (AMD EPYC).", "VASP, MS2 single point with band energies (12 atoms, 500 k-points, bands at 88 k-points, spin-polarised): 30 min on 16 vCPUs (AMD EPYC).", "Together these used 1226 vCPU-hours."]}}